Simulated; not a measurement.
{"formula": "Mg30CdZnO32", "space_group": "P4/mmm", "property": "infrared spectrum", "method": {"name": "r²SCAN, from the harmonic vibrations at Γ and the Born charges", "program": "dft", "known_error": "In our tests of r²SCAN on 200 measured infrared and Raman lines of 41 crystals, half of the frequencies were within 1.6% and nine in ten within 7%, soft ones worst, but no intensity was compared with a measurement."}, "notes": ["By symmetry, the optical modes are 15A1g + 12B1g + 10B2g + 19Eg, seen in Raman spectra alone; 20A2u + 32Eu, seen in infrared spectra alone; and 3A1u + 9A2g + 6B1u + 12B2u, seen in neither.", "Only a few kinds of bond are examined in naming a mode's motion, so it may also stretch others.", "The lines are at their harmonic, transverse frequencies. Stability away from Γ wasn't calculated. Intensities are areas, averaged over directions and for a mole of the formula as it's written. A relative one has the largest as 100, and is null where symmetry forbids the line. Brackets give the direction of the field that is absorbed. Only the main shares of the kinetic energy are given.", "The remaining notes are on the crystal's structure and ground state.", "The gap in r²SCAN is typically 20 to 30% too narrow, by our tests."], "structure": {"cell": {"a": 8.461, "c": 8.45}, "sites": [["Mg", "1a", 0, 0, 0], ["Mg", "1b", 0, 0, 0.5], ["Mg", "2e", 0, 0.5, 0.5], ["Mg", "2f", 0, 0.5, 0], ["Mg", "4j", 0.2477, 0.2477, 0], ["Mg", "4k", 0.2499, 0.2499, 0.5], ["Mg", "8s", 0.2498, 0, 0.2503], ["Mg", "8t", 0.2473, 0.5, 0.2526], ["Cd", "1c", 0.5, 0.5, 0], ["Zn", "1d", 0.5, 0.5, 0.5], ["O", "2g", 0, 0, 0.2503], ["O", "2h", 0.5, 0.5, 0.2629], ["O", "4i", 0, 0.5, 0.2514], ["O", "4l", 0.2481, 0, 0], ["O", "4m", 0.2491, 0, 0.5], ["O", "4n", 0.2368, 0.5, 0], ["O", "4o", 0.2441, 0.5, 0.5], ["O", "8r", 0.2505, 0.2505, 0.2498]], "relaxed_in": "r²SCAN", "starting_structure": "a calculated one from the Materials Project"}, "values": {"infrared_active_lines": 52, "strongest_line_cm-1": 385, "its_intensity_km_per_mol": 19232, "total_intensity_km_per_mol": 38351, "highest_polar_longitudinal_frequency_cm-1": 713, "lines": [{"frequency_cm-1": 140, "symmetry": "A2u (∥ c)", "relative_intensity": 0, "raman_active": false, "kinetic_energy": "Cd 64%"}, {"frequency_cm-1": 141, "symmetry": "Eu (⊥ c)", "relative_intensity": 0, "raman_active": false, "kinetic_energy": "Cd 58%, Zn 27%"}, {"frequency_cm-1": 155, "symmetry": "Eu (⊥ c)", "relative_intensity": 0, "raman_active": false, "kinetic_energy": "Zn 58%, Cd 18%, Mg 16%"}, {"frequency_cm-1": 211, "symmetry": "B2g", "relative_intensity": null, "raman_active": true, "kinetic_energy": "Mg 71%, O 29%"}, {"frequency_cm-1": 213, "symmetry": "A2u (∥ c)", "relative_intensity": 0, "raman_active": false, "kinetic_energy": "Zn 57%, Mg 20%, Cd 18%"}, {"frequency_cm-1": 215, "symmetry": "Eg", "relative_intensity": null, "raman_active": true, "kinetic_energy": "Mg 71%, O 29%"}, {"frequency_cm-1": 217, "symmetry": "B2u", "relative_intensity": null, "raman_active": false, "kinetic_energy": "Mg 74%, O 26%"}, {"frequency_cm-1": 217, "symmetry": "Eg", "relative_intensity": null, "raman_active": true, "kinetic_energy": "Mg 74%, O 26%"}, {"frequency_cm-1": 220, "symmetry": "A2g", "relative_intensity": null, "raman_active": false, "kinetic_energy": "Mg 74%, O 26%"}, {"frequency_cm-1": 230, "symmetry": "Eu (⊥ c)", "relative_intensity": 0, "raman_active": false, "kinetic_energy": "Mg 70%, O 27%"}, {"frequency_cm-1": 242, "symmetry": "Eu (⊥ c)", "relative_intensity": 0, "raman_active": false, "kinetic_energy": "Mg 72%, O 21%"}, {"frequency_cm-1": 254, "symmetry": "A2g", "relative_intensity": null, "raman_active": false, "kinetic_energy": "Mg 89%"}, {"frequency_cm-1": 255, "symmetry": "B1g", "relative_intensity": null, "raman_active": true, "kinetic_energy": "Mg 94%"}, {"frequency_cm-1": 255, "symmetry": "Eg", "relative_intensity": null, "raman_active": true, "kinetic_energy": "Mg 89%"}, {"frequency_cm-1": 255, "symmetry": "B2u", "relative_intensity": null, "raman_active": false, "kinetic_energy": "Mg 92%"}, {"frequency_cm-1": 258, "symmetry": "A1g", "relative_intensity": null, "raman_active": true, "kinetic_energy": "Mg 95%"}, {"frequency_cm-1": 258, "symmetry": "A2u (∥ c)", "relative_intensity": 0, "raman_active": false, "kinetic_energy": "Mg 70%, O 21%"}, {"frequency_cm-1": 259, "symmetry": "Eu (⊥ c)", "relative_intensity": 0, "raman_active": false, "kinetic_energy": "Mg 94%"}, {"frequency_cm-1": 260, "symmetry": "B1g", "relative_intensity": null, "raman_active": true, "kinetic_energy": "Mg 95%"}, {"frequency_cm-1": 263, "symmetry": "A2u (∥ c)", "relative_intensity": 0, "raman_active": false, "kinetic_energy": "Mg 94%"}, {"frequency_cm-1": 267, "symmetry": "B2u", "relative_intensity": null, "raman_active": false, "kinetic_energy": "Mg 100%"}, {"frequency_cm-1": 267, "symmetry": "Eu (⊥ c)", "relative_intensity": 0, "raman_active": false, "kinetic_energy": "Mg 99%"}, {"frequency_cm-1": 268, "symmetry": "A1u", "relative_intensity": null, "raman_active": false, "kinetic_energy": "Mg 100%"}, {"frequency_cm-1": 270, "symmetry": "Eu (⊥ c)", "relative_intensity": 0, "raman_active": false, "kinetic_energy": "Mg 85%"}, {"frequency_cm-1": 270, "symmetry": "B1u", "relative_intensity": null, "raman_active": false, "kinetic_energy": "Mg 100%"}, {"frequency_cm-1": 288, "symmetry": "Eu (⊥ c)", "relative_intensity": 0, "raman_active": false, "kinetic_energy": "Mg 86%"}, {"frequency_cm-1": 288, "symmetry": "B2u", "relative_intensity": null, "raman_active": false, "kinetic_energy": "Mg 85%"}, {"frequency_cm-1": 301, "symmetry": "A2u (∥ c)", "relative_intensity": 0, "raman_active": false, "kinetic_energy": "Mg 83%"}, {"frequency_cm-1": 306, "symmetry": "A2u (∥ c)", "relative_intensity": 0, "raman_active": false, "kinetic_energy": "Mg 78%, O 19%"}, {"frequency_cm-1": 306, "symmetry": "Eu (⊥ c)", "relative_intensity": 0, "raman_active": false, "kinetic_energy": "Mg 81%, O 18%"}, {"frequency_cm-1": 312, "symmetry": "Eu (⊥ c)", "relative_intensity": 0, "raman_active": false, "kinetic_energy": "Mg 70%, O 28%"}, {"frequency_cm-1": 314, "symmetry": "Eg", "relative_intensity": null, "raman_active": true, "kinetic_energy": "Mg 88%"}, {"frequency_cm-1": 315, "symmetry": "B2g", "relative_intensity": null, "raman_active": true, "kinetic_energy": "Mg 88%"}, {"frequency_cm-1": 316, "symmetry": "B1u", "relative_intensity": null, "raman_active": false, "kinetic_energy": "Mg 92%"}, {"frequency_cm-1": 317, "symmetry": "B1g", "relative_intensity": null, "raman_active": true, "kinetic_energy": "Mg 71%, O 29%"}, {"frequency_cm-1": 317, "symmetry": "A2g", "relative_intensity": null, "raman_active": false, "kinetic_energy": "Mg 89%"}, {"frequency_cm-1": 318, "symmetry": "A1g", "relative_intensity": null, "raman_active": true, "kinetic_energy": "Mg 70%, O 30%"}, {"frequency_cm-1": 319, "symmetry": "Eg", "relative_intensity": null, "raman_active": true, "kinetic_energy": "Mg 89%"}, {"frequency_cm-1": 320, "symmetry": "A1g", "relative_intensity": null, "raman_active": true, "kinetic_energy": "Mg 71%, O 29%"}, {"frequency_cm-1": 322, "symmetry": "A1u", "relative_intensity": null, "raman_active": false, "kinetic_energy": "Mg 93%"}, {"frequency_cm-1": 323, "symmetry": "B1u", "relative_intensity": null, "raman_active": false, "kinetic_energy": "Mg 92%"}, {"frequency_cm-1": 323, "symmetry": "A2u (∥ c)", "relative_intensity": 2, "raman_active": false, "kinetic_energy": "Mg 73%, O 26%"}, {"frequency_cm-1": 325, "symmetry": "Eu (⊥ c)", "relative_intensity": 7, "raman_active": false, "kinetic_energy": "Mg 79%, O 19%"}, {"frequency_cm-1": 336, "symmetry": "A1g", "relative_intensity": null, "raman_active": true, "kinetic_energy": "Mg 99%"}, {"frequency_cm-1": 338, "symmetry": "B1g", "relative_intensity": null, "raman_active": true, "kinetic_energy": "Mg 94%"}, {"frequency_cm-1": 339, "symmetry": "Eg", "relative_intensity": null, "raman_active": true, "kinetic_energy": "O 90%", "motion": "stretches Mg–O"}, {"frequency_cm-1": 340, "symmetry": "B1g", "relative_intensity": null, "raman_active": true, "kinetic_energy": "Mg 99%"}, {"frequency_cm-1": 340, "symmetry": "A2g", "relative_intensity": null, "raman_active": false, "kinetic_energy": "O 90%"}, {"frequency_cm-1": 343, "symmetry": "Eg", "relative_intensity": null, "raman_active": true, "kinetic_energy": "O 93%", "motion": "stretches Mg–O"}, {"frequency_cm-1": 345, "symmetry": "B2g", "relative_intensity": null, "raman_active": true, "kinetic_energy": "O 94%", "motion": "stretches Mg–O"}, {"frequency_cm-1": 350, "symmetry": "Eu (⊥ c)", "relative_intensity": 0, "raman_active": false, "kinetic_energy": "O 79%, Mg 21%", "motion": "stretches Mg–O"}, {"frequency_cm-1": 351, "symmetry": "Eu (⊥ c)", "relative_intensity": 6, "raman_active": false, "kinetic_energy": "O 65%, Mg 35%"}, {"frequency_cm-1": 352, "symmetry": "A2u (∥ c)", "relative_intensity": 1, "raman_active": false, "kinetic_energy": "O 54%, Mg 45%"}, {"frequency_cm-1": 353, "symmetry": "B2u", "relative_intensity": null, "raman_active": false, "kinetic_energy": "O 87%", "motion": "stretches Mg–O"}, {"frequency_cm-1": 355, "symmetry": "A2u (∥ c)", "relative_intensity": 3, "raman_active": false, "kinetic_energy": "Mg 78%, O 21%"}, {"frequency_cm-1": 356, "symmetry": "A2g", "relative_intensity": null, "raman_active": false, "kinetic_energy": "O 90%", "motion": "stretches Mg–O"}, {"frequency_cm-1": 358, "symmetry": "Eg", "relative_intensity": null, "raman_active": true, "kinetic_energy": "O 89%", "motion": "stretches Mg–O"}, {"frequency_cm-1": 359, "symmetry": "Eu (⊥ c)", "relative_intensity": 0, "raman_active": false, "kinetic_energy": "Mg 81%, O 18%"}, {"frequency_cm-1": 361, "symmetry": "B1g", "relative_intensity": null, "raman_active": true, "kinetic_energy": "O 91%"}, {"frequency_cm-1": 364, "symmetry": "Eu (⊥ c)", "relative_intensity": 8, "raman_active": false, "kinetic_energy": "Mg 89%"}, {"frequency_cm-1": 365, "symmetry": "A1g", "relative_intensity": null, "raman_active": true, "kinetic_energy": "O 98%", "motion": "stretches Mg–O"}, {"frequency_cm-1": 369, "symmetry": "B2g", "relative_intensity": null, "raman_active": true, "kinetic_energy": "Mg 98%"}, {"frequency_cm-1": 370, "symmetry": "B1g", "relative_intensity": null, "raman_active": true, "kinetic_energy": "O 93%"}, {"frequency_cm-1": 370, "symmetry": "B2u", "relative_intensity": null, "raman_active": false, "kinetic_energy": "Mg 95%"}, {"frequency_cm-1": 370, "symmetry": "Eg", "relative_intensity": null, "raman_active": true, "kinetic_energy": "Mg 99%"}, {"frequency_cm-1": 373, "symmetry": "A2g", "relative_intensity": null, "raman_active": false, "kinetic_energy": "Mg 94%"}, {"frequency_cm-1": 373, "symmetry": "Eg", "relative_intensity": null, "raman_active": true, "kinetic_energy": "Mg 93%"}, {"frequency_cm-1": 380, "symmetry": "A1g", "relative_intensity": null, "raman_active": true, "kinetic_energy": "O 88%"}, {"frequency_cm-1": 383, "symmetry": "A2u (∥ c)", "relative_intensity": 32, "raman_active": false, "kinetic_energy": "Mg 56%, O 42%", "motion": "stretches Mg–O"}, {"frequency_cm-1": 385, "symmetry": "Eu (⊥ c)", "relative_intensity": 100, "raman_active": false, "kinetic_energy": "O 60%, Mg 40%", "motion": "stretches Mg–O"}, {"frequency_cm-1": 389, "symmetry": "B2g", "relative_intensity": null, "raman_active": true, "kinetic_energy": "O 58%, Mg 42%", "motion": "stretches Mg–O"}, {"frequency_cm-1": 389, "symmetry": "A2u (∥ c)", "relative_intensity": 25, "raman_active": false, "kinetic_energy": "Mg 57%, O 41%", "motion": "stretches Mg–O"}, {"frequency_cm-1": 392, "symmetry": "Eg", "relative_intensity": null, "raman_active": true, "kinetic_energy": "O 57%, Mg 43%", "motion": "stretches Mg–O"}, {"frequency_cm-1": 398, "symmetry": "B1g", "relative_intensity": null, "raman_active": true, "kinetic_energy": "O 78%, Mg 22%"}, {"frequency_cm-1": 398, "symmetry": "Eu (⊥ c)", "relative_intensity": 0, "raman_active": false, "kinetic_energy": "O 60%, Mg 40%", "motion": "stretches Mg–O"}, {"frequency_cm-1": 400, "symmetry": "B2u", "relative_intensity": null, "raman_active": false, "kinetic_energy": "O 78%, Mg 22%", "motion": "stretches Mg–O"}, {"frequency_cm-1": 401, "symmetry": "Eu (⊥ c)", "relative_intensity": 0, "raman_active": false, "kinetic_energy": "Mg 69%, O 30%"}, {"frequency_cm-1": 406, "symmetry": "Eu (⊥ c)", "relative_intensity": 2, "raman_active": false, "kinetic_energy": "O 51%, Mg 48%"}, {"frequency_cm-1": 407, "symmetry": "B2u", "relative_intensity": null, "raman_active": false, "kinetic_energy": "Mg 67%, O 33%"}, {"frequency_cm-1": 410, "symmetry": "A2g", "relative_intensity": null, "raman_active": false, "kinetic_energy": "O 75%, Mg 25%", "motion": "stretches Mg–O"}, {"frequency_cm-1": 411, "symmetry": "B2g", "relative_intensity": null, "raman_active": true, "kinetic_energy": "O 50%, Mg 50%", "motion": "stretches Mg–O"}, {"frequency_cm-1": 411, "symmetry": "B1g", "relative_intensity": null, "raman_active": true, "kinetic_energy": "Mg 54%, O 46%"}, {"frequency_cm-1": 411, "symmetry": "Eg", "relative_intensity": null, "raman_active": true, "kinetic_energy": "O 74%, Mg 26%", "motion": "stretches Mg–O"}, {"frequency_cm-1": 411, "symmetry": "A2u (∥ c)", "relative_intensity": 0, "raman_active": false, "kinetic_energy": "Mg 70%, O 29%", "motion": "stretches Mg–O"}, {"frequency_cm-1": 413, "symmetry": "Eg", "relative_intensity": null, "raman_active": true, "kinetic_energy": "O 55%, Mg 45%", "motion": "stretches Mg–O"}, {"frequency_cm-1": 414, "symmetry": "Eu (⊥ c)", "relative_intensity": 0, "raman_active": false, "kinetic_energy": "Mg 55%, O 45%", "motion": "stretches Mg–O"}, {"frequency_cm-1": 414, "symmetry": "A1g", "relative_intensity": null, "raman_active": true, "kinetic_energy": "Mg 66%, O 34%"}, {"frequency_cm-1": 416, "symmetry": "A2u (∥ c)", "relative_intensity": 0, "raman_active": false, "kinetic_energy": "Mg 52%, O 48%", "motion": "stretches Mg–O"}, {"frequency_cm-1": 418, "symmetry": "A1g", "relative_intensity": null, "raman_active": true, "kinetic_energy": "Mg 71%, O 29%"}, {"frequency_cm-1": 418, "symmetry": "Eu (⊥ c)", "relative_intensity": 0, "raman_active": false, "kinetic_energy": "O 51%, Mg 49%", "motion": "stretches Mg–O"}, {"frequency_cm-1": 422, "symmetry": "Eu (⊥ c)", "relative_intensity": 0, "raman_active": false, "kinetic_energy": "O 68%, Mg 32%", "motion": "stretches Mg–O"}, {"frequency_cm-1": 423, "symmetry": "B2u", "relative_intensity": null, "raman_active": false, "kinetic_energy": "O 85%, Mg 15%", "motion": "stretches Mg–O"}, {"frequency_cm-1": 435, "symmetry": "B2g", "relative_intensity": null, "raman_active": true, "kinetic_energy": "O 85%", "motion": "stretches Mg–O"}, {"frequency_cm-1": 440, "symmetry": "Eg", "relative_intensity": null, "raman_active": true, "kinetic_energy": "O 83%, Mg 17%", "motion": "stretches Mg–O"}, {"frequency_cm-1": 442, "symmetry": "A2u (∥ c)", "relative_intensity": 0, "raman_active": false, "kinetic_energy": "O 89%", "motion": "stretches Mg–O"}, {"frequency_cm-1": 443, "symmetry": "B1u", "relative_intensity": null, "raman_active": false, "kinetic_energy": "O 92%", "motion": "stretches Mg–O"}, {"frequency_cm-1": 444, "symmetry": "Eu (⊥ c)", "relative_intensity": 0, "raman_active": false, "kinetic_energy": "O 83%, Mg 17%", "motion": "stretches Mg–O"}, {"frequency_cm-1": 445, "symmetry": "A1g", "relative_intensity": null, "raman_active": true, "kinetic_energy": "O 92%"}, {"frequency_cm-1": 448, "symmetry": "Eu (⊥ c)", "relative_intensity": 0, "raman_active": false, "kinetic_energy": "O 93%", "motion": "stretches Mg–O"}, {"frequency_cm-1": 448, "symmetry": "B2u", "relative_intensity": null, "raman_active": false, "kinetic_energy": "O 91%", "motion": "stretches Mg–O"}, {"frequency_cm-1": 449, "symmetry": "A1u", "relative_intensity": null, "raman_active": false, "kinetic_energy": "O 93%", "motion": "stretches Mg–O"}, {"frequency_cm-1": 450, "symmetry": "Eg", "relative_intensity": null, "raman_active": true, "kinetic_energy": "O 91%", "motion": "stretches Mg–O"}, {"frequency_cm-1": 450, "symmetry": "A2g", "relative_intensity": null, "raman_active": false, "kinetic_energy": "O 92%", "motion": "stretches Mg–O"}, {"frequency_cm-1": 451, "symmetry": "B1u", "relative_intensity": null, "raman_active": false, "kinetic_energy": "O 92%", "motion": "stretches Mg–O"}, {"frequency_cm-1": 464, "symmetry": "B1g", "relative_intensity": null, "raman_active": true, "kinetic_energy": "O 94%"}, {"frequency_cm-1": 464, "symmetry": "A1g", "relative_intensity": null, "raman_active": true, "kinetic_energy": "O 90%"}, {"frequency_cm-1": 472, "symmetry": "Eu (⊥ c)", "relative_intensity": 0, "raman_active": false, "kinetic_energy": "O 93%", "motion": "stretches Mg–O"}, {"frequency_cm-1": 472, "symmetry": "A2u (∥ c)", "relative_intensity": 0, "raman_active": false, "kinetic_energy": "O 95%", "motion": "stretches Mg–O"}, {"frequency_cm-1": 483, "symmetry": "B2g", "relative_intensity": null, "raman_active": true, "kinetic_energy": "O 98%", "motion": "stretches Mg–O"}, {"frequency_cm-1": 486, "symmetry": "Eg", "relative_intensity": null, "raman_active": true, "kinetic_energy": "O 98%", "motion": "stretches Mg–O"}, {"frequency_cm-1": 494, "symmetry": "Eg", "relative_intensity": null, "raman_active": true, "kinetic_energy": "O 100%", "motion": "stretches Mg–O"}, {"frequency_cm-1": 495, "symmetry": "A2g", "relative_intensity": null, "raman_active": false, "kinetic_energy": "O 100%", "motion": "stretches Mg–O"}, {"frequency_cm-1": 497, "symmetry": "Eu (⊥ c)", "relative_intensity": 0, "raman_active": false, "kinetic_energy": "O 96%", "motion": "stretches Mg–O"}, {"frequency_cm-1": 499, "symmetry": "B2u", "relative_intensity": null, "raman_active": false, "kinetic_energy": "O 99%", "motion": "stretches Mg–O"}, {"frequency_cm-1": 518, "symmetry": "A2u (∥ c)", "relative_intensity": 0, "raman_active": false, "kinetic_energy": "Mg 74%, O 23%"}, {"frequency_cm-1": 527, "symmetry": "Eu (⊥ c)", "relative_intensity": 0, "raman_active": false, "kinetic_energy": "Mg 62%, O 36%"}, {"frequency_cm-1": 534, "symmetry": "A2u (∥ c)", "relative_intensity": 0, "raman_active": false, "kinetic_energy": "O 95%"}, {"frequency_cm-1": 537, "symmetry": "Eu (⊥ c)", "relative_intensity": 0, "raman_active": false, "kinetic_energy": "O 69%, Mg 30%"}, {"frequency_cm-1": 542, "symmetry": "B1u", "relative_intensity": null, "raman_active": false, "kinetic_energy": "Mg 100%"}, {"frequency_cm-1": 560, "symmetry": "A2u (∥ c)", "relative_intensity": 2, "raman_active": false, "kinetic_energy": "O 84%", "motion": "stretches Zn–O and Mg–O"}, {"frequency_cm-1": 567, "symmetry": "B2g", "relative_intensity": null, "raman_active": true, "kinetic_energy": "O 100%", "motion": "stretches Mg–O"}, {"frequency_cm-1": 568, "symmetry": "Eg", "relative_intensity": null, "raman_active": true, "kinetic_energy": "O 100%", "motion": "stretches Mg–O"}, {"frequency_cm-1": 573, "symmetry": "A2u (∥ c)", "relative_intensity": 0, "raman_active": false, "kinetic_energy": "O 74%, Mg 25%"}, {"frequency_cm-1": 579, "symmetry": "Eu (⊥ c)", "relative_intensity": 2, "raman_active": false, "kinetic_energy": "O 71%, Mg 29%"}, {"frequency_cm-1": 580, "symmetry": "Eu (⊥ c)", "relative_intensity": 2, "raman_active": false, "kinetic_energy": "O 80%, Mg 19%"}, {"frequency_cm-1": 581, "symmetry": "A1g", "relative_intensity": null, "raman_active": true, "kinetic_energy": "O 89%"}, {"frequency_cm-1": 582, "symmetry": "Eu (⊥ c)", "relative_intensity": 2, "raman_active": false, "kinetic_energy": "O 75%, Mg 24%"}, {"frequency_cm-1": 584, "symmetry": "B2g", "relative_intensity": null, "raman_active": true, "kinetic_energy": "O 72%, Mg 28%"}, {"frequency_cm-1": 585, "symmetry": "Eg", "relative_intensity": null, "raman_active": true, "kinetic_energy": "O 72%, Mg 28%"}, {"frequency_cm-1": 587, "symmetry": "B2u", "relative_intensity": null, "raman_active": false, "kinetic_energy": "O 72%, Mg 28%"}, {"frequency_cm-1": 602, "symmetry": "A1g", "relative_intensity": null, "raman_active": true, "kinetic_energy": "O 76%, Mg 24%"}, {"frequency_cm-1": 602, "symmetry": "B1g", "relative_intensity": null, "raman_active": true, "kinetic_energy": "O 75%, Mg 25%"}, {"frequency_cm-1": 613, "symmetry": "Eu (⊥ c)", "relative_intensity": 0, "raman_active": false, "kinetic_energy": "O 71%, Mg 29%"}, {"frequency_cm-1": 615, "symmetry": "A2u (∥ c)", "relative_intensity": 0, "raman_active": false, "kinetic_energy": "O 70%, Mg 30%"}, {"frequency_cm-1": 616, "symmetry": "A1g", "relative_intensity": null, "raman_active": true, "kinetic_energy": "O 75%, Mg 25%"}, {"frequency_cm-1": 636, "symmetry": "A1g", "relative_intensity": null, "raman_active": true, "kinetic_energy": "O 77%, Mg 23%"}, {"frequency_cm-1": 637, "symmetry": "B1g", "relative_intensity": null, "raman_active": true, "kinetic_energy": "O 75%, Mg 25%"}, {"frequency_cm-1": 649, "symmetry": "A1g", "relative_intensity": null, "raman_active": true, "kinetic_energy": "O 89%"}]}, "ground_state": {"method": "r²SCAN", "program": "dft", "energy_above_hull_meV_per_atom": 17, "magnetic_order": "none"}, "notes_on_the_results": {"notes": ["The Born charges, as means over directions and each element's atoms, are 2.00 for Mg, 2.17 for Cd, 2.22 for Zn and −2.01 for O."]}, "run_times": {"this_property": ["r²SCAN DFPT Γ-point phonons, permittivity and Born charges with their ground state (64 atoms, 3×3×3 k-mesh, further k-points of its own for the field's response): 4.8 min on 16 vCPUs (AMD EPYC)."]}}